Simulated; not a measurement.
{"formula": "V12GaAl3", "space_group": "Pmmm", "property": "Bader charges", "method": {"name": "r²SCAN, with Bader's analysis of the density", "program": "our DFT code", "known_error": "In our tests on over 100 crystals, our DFT code's and VASP's mean charges of an element differed by 0.01 e in the median, and by about 0.3 e at most, in perchlorates, where our DFT code's match a calculation with all the electrons."}, "notes": ["Sites are numbered by element in the order of the structure's list, and are given only where an element's atoms differ by 0.05 e or more.", "A Bader charge is not an oxidation state: in a salt it's usually smaller, and in an alloy it also counts how the atoms share the space.", "Our own script averages the atoms' charges, and gives any maximum of the density on a bond between two like atoms of a non-metal or metalloid to those atoms.", "Electrons between the atoms, as in an electride, count as an atom's unless the density has a maximum there.", "The remaining notes are on the crystal's structure and ground state.", "r²SCAN can give a metal moments that are too large, or that the real one lacks, and can choose the wrong order."], "caution": "The crystal's structure or ground state is in some doubt; see the notes after the results.", "values": {"mean_charges_e": {"V": 0.21, "Ga": -1.23, "Al": -0.45}, "charges_of_unlike_sites_e": {"V1": 0.28, "V2": 0.17, "V3": 0.26, "V4": 0.17, "V5": 0.2}, "mean_basin_volumes_Å3": {"V": 13.2, "Ga": 17.9, "Al": 15.1}}, "structure": {"cell": {"a": 4.816, "b": 4.805, "c": 9.579}, "sites": [["V", "2i", 0.2505, 0, 0], ["V", "2j", 0.2534, 0, 0.5], ["V", "2r", 0, 0.5, 0.1242], ["V", "2r", 0, 0.5, 0.3723], ["V", "4v", 0.5, 0.2477, 0.2501], ["Ga", "1f", 0.5, 0.5, 0], ["Al", "1h", 0.5, 0.5, 0.5], ["Al", "2q", 0, 0, 0.25]], "relaxed_in": "r²SCAN", "starting_structure": "a calculated one from the Alexandria database"}, "ground_state": {"method": "r²SCAN", "program": "our DFT code", "energy_above_hull_meV_per_atom": 83, "magnetic_order": "antiferromagnetic"}, "notes_on_the_results": {"notes": ["The remaining notes are on the crystal's structure and ground state.", "In its magnetic order, a distortion shifts atoms by up to 0.04 Å, which is averaged out in the structure that is given."]}, "run_times": {"this_property": ["Our DFT code, r²SCAN single point with Bader charges (32 atoms, 240 k-points, spin-polarised): 5.5 min on 16 vCPUs (AMD EPYC)."]}}